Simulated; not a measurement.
{"formula": "LiScCl4", "space_group": "P2/m", "property": "relaxed structure and formation energy", "method": {"name": "r²SCAN+rVV10", "program": "dft", "known_error": "On layered crystals in our tests, it missed measured formation enthalpies by 0.08 eV per atom and volumes by 1.9% on average. Its competing phases and elements may have used any of our builds. Put on one zero, their energies agreed within 0.13 meV per atom in nine of ten, but about one magnetic run in fifty ended in another state."}, "notes": ["The hull is built from a list of measured and predicted phases of these elements, in the same method. Most of those were relaxed by a learned potential and then loosely by DFT, which in a few left the potential's cell as it was.", "In our tests the cohesive energies of 22 transition metals missed by 0.4 eV per atom on average, and a compound carries its elements' errors in proportion.", "A label such as Cl1 counts that element's sites, in the structure's order.", "The formation energy is relative to bcc Li, hcp Sc (ferromagnetic in r²SCAN+rVV10, unlike the real metal; the moments lower that metal by about 40 meV per Sc atom) and Cl₂ molecules.", "The gap of a halide in r²SCAN+rVV10 is typically 25 to 35% too narrow, by our tests."], "caution": "Some of these results are doubtful; see the notes after them.", "values": {"formation_energy_eV_per_atom": -2.365, "energy_above_hull_meV_per_atom": 17, "cohesive_energy_eV_per_atom": 4.21, "band_gap_eV": 3.46, "gap_is_direct": true, "least_direct_gap_eV": 3.46, "density_g_per_cm3": 2.39, "volume_Å3_per_atom": 22.4, "magnetic_order": "none", "dimensions_of_bonding": 2, "is_polar": false, "nearest_neighbours_Å": {"Sc–Cl": 2.44, "Li–Cl": 2.53}, "neighbours": {"Li": "6 Cl (4 at 2.53 and 2 at 2.59 Å) [LiCl₆ octahedron, angles 85 to 95°]", "Sc": "6 Cl (2 at 2.44 and 4 at 2.52 Å) [ScCl₆ octahedron, angles 87 to 93°]", "Cl1": "2 Sc at 2.52 Å and 1 Li at 2.59 Å", "Cl2": "1 Sc at 2.44 Å and 2 Li at 2.53 Å"}, "shortest_distances_of_other_pairs_Å": {"Li–Sc": 3.65, "Li–Li": 3.67, "Sc–Sc": 3.67}, "lowest_mixture_of_other_formulas": [{"formula": "ScCl3", "space_group": "R-3", "share_of_atoms": 0.667, "formation_energy_eV_per_atom": -2.51, "structure_is_from": "the Materials Project"}, {"formula": "LiCl", "space_group": "Fm-3m", "share_of_atoms": 0.333, "formation_energy_eV_per_atom": -2.126, "structure_is_from": "the Materials Project"}], "energy_above_that_mixture_meV_per_atom": 17}, "structure": {"cell": {"a": 6.304, "b": 3.673, "c": 5.805, "beta": 88.65}, "sites": [["Li", "1a", 0, 0, 0], ["Sc", "1e", 0.5, 0.5, 0], ["Cl", "2m", 0.3382, 0, 0.2447], ["Cl", "2n", 0.1812, 0.5, 0.7706]], "relaxed_in": "r²SCAN+rVV10", "before_relaxation": {"source": "a calculated one from the Alexandria database", "space_group": "P2/m", "cell": {"a": 6.477, "b": 3.712, "c": 6.973, "beta": 102.19}, "sites": [["Li", "1a", 0, 0, 0], ["Sc", "1e", 0.5, 0.5, 0], ["Cl", "2m", 0.3985, 0, 0.2119], ["Cl", "2n", 0.1366, 0.5, 0.8085]]}}, "notes_on_the_results": {"notes": ["DFT reaches this structure both by itself and after a learned potential has taken the relaxation's first steps. No distortion of lower symmetry was looked for, except any that an order of spins or orbitals brings, so the crystal may be unstable against one.", "The crystal's relaxation moved far from the starting structure.", "Through its 6 Cl, Li shares edges with 2 Li and 4 Sc. Through its 6 Cl, Sc shares edges with 4 Li and 2 Sc.", "The strongest bonds, judged by their lengths, form layers, and the shortest contact between those is Cl–Cl at 3.64 Å.", "Another structure of this formula, one built by analogy with a form of NaScCl₄, in space group Pbcn, lies 3 meV per atom below the crystal, which counts as a tie, and its volume is about 2% smaller.", "No moments survive from a start with parallel spins.", "The band gap is direct, at Γ."]}, "run_times": {"relaxation_and_ground_state": ["The learned potential PET-MAD, first guess at the structure, which DFT may not use (6 atoms): 12 s on 4 vCPUs (AMD EPYC).", "r²SCAN+rVV10 single point, 2 runs (6 atoms, spin-polarised): 9 s (60 k-points) and 9 s (54 k-points) on 4 vCPUs (Intel Xeon).", "r²SCAN+rVV10 relaxation, 3 runs (6 atoms): from 12 s (60 k-points, 8 steps) to 18 s (36 k-points, 8 steps) on 4 vCPUs, summing to 45 s.", "r²SCAN+rVV10 relaxation (6 atoms, 280 k-points, 2 steps): 4 s on 16 vCPUs (AMD EPYC).", "r²SCAN+rVV10 single point with band energies, 2 runs (6 atoms, 72 k-points): 9 s (bands at 5 k-points) and 14 s (bands at 153 k-points) on 4 vCPUs (AMD EPYC).", "Together these used 7.6 vCPU-minutes."]}}